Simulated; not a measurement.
{"formula": "Zr3N4", "space_group": "Fd-3m", "property": "Seebeck coefficient against doping and temperature", "of": {"carriers": "holes"}, "method": {"name": "Boltzmann equation at a constant relaxation time, on r²SCAN's bands with spin–orbit coupling", "program": "The DFT code and BoltzTraP2 26.3.1", "known_error": "In our tests on 18 doped crystals with gaps under 1 eV in r²SCAN, it missed 76 measured coefficients by 24 μV/K in the median, and nine in ten by under 100."}, "notes": ["BoltzTraP2 interpolated the bands from 104 k-points that symmetry leaves distinct, and misses further points near the edges by about 2 meV.", "Each mass is that of one parabolic band with as many holes and the same conductivity or Seebeck coefficient. Those are of the holes alone, and count the undoped crystal's own among them.", "While one sign of carrier conducts, the coefficient depends on how the relaxation time changes with energy, and not on its length. The second set of values has scattering in proportion to the density of states, which in doped crystals missed measurements by more, nearly always falling short, and sometimes had the wrong sign.", "Doping only moves the Fermi level in the static crystal's bands, which is crude at 10²¹ per cm³. Phonon drag and polarons are left out, and whether the crystal can be so doped or so heated isn't calculated."], "caution": "Some of these results are doubtful; see the notes after them.", "values": {"net_doping_per_cm3": [1e+18, 1e+19, 1e+20, 1e+21], "seebeck_coefficient_microvolt_per_K": {"300 K": [622, 424, 232, 84], "600 K": [720, 522, 326, 152], "900 K": [395, 570, 380, 192]}, "seebeck_coefficient_with_scattering_by_density_of_states_microvolt_per_K": {"300 K": [567, 370, 182, 41], "600 K": [651, 456, 261, 85], "900 K": [-374, 447, 311, 126]}, "conductivity_over_relaxation_time_1e18_per_ohm_m_s": {"300 K": [0.039, 0.39, 3.9, 35], "600 K": [0.036, 0.36, 3.5, 33], "900 K": [0.047, 0.31, 3.0, 28]}, "undoped_seebeck_coefficient_microvolt_per_K": {"600 K": -279, "900 K": -206}, "undoped_seebeck_coefficient_with_scattering_by_density_of_states_microvolt_per_K": {"600 K": -783, "900 K": -540}, "undoped_conductivity_over_relaxation_time_1e18_per_ohm_m_s": {"600 K": 0.0011, "900 K": 0.045}, "undoped_carriers_of_each_sign_per_cm3": {"600 K": 9400000000000000.0, "900 K": 4.3e+17}, "fermi_level_below_the_valence_band_top_eV": {"300 K": [-0.12, -0.06, 0.01, 0.12], "600 K": [-0.3, -0.18, -0.06, 0.1], "900 K": [-0.5, -0.33, -0.15, 0.05]}, "conductivity_mass_in_electron_masses": {"300 K": [0.72, 0.72, 0.73, 0.79], "600 K": [0.79, 0.79, 0.8, 0.87], "900 K": [0.92, 0.92, 0.92, 1.0]}, "seebeck_mass_in_electron_masses": {"300 K": [2.7, 2.7, 2.7, 2.9], "600 K": [2.9, 2.9, 2.9, 3.1], "900 K": [3.0, 3.0, 3.0, 3.0]}, "highest_power_factor_over_relaxation_time_1e10_W_per_m_K2_s": {"300 K": 26, "600 K": 75, "900 K": 100}, "doping_at_that_power_factor_per_cm3": {"300 K": 4e+20, "600 K": 1e+21, "900 K": 1e+21}, "seebeck_coefficient_at_that_power_factor_microvolt_per_K": {"300 K": 129, "600 K": 152, "900 K": 192}, "gap_of_these_bands_eV": 0.97}, "structure": {"origin_choice": 2, "cell": {"a": 9.138}, "sites": [["Zr", "8a", 0.125, 0.125, 0.125], ["Zr", "16d", 0.5, 0.5, 0.5], ["N", "32e", 0.2579, 0.2579, 0.2579]], "relaxed_in": "r²SCAN", "starting_structure": "a calculated one from the Materials Project"}, "ground_state": {"method": "r²SCAN", "program": "dft", "energy_above_hull_meV_per_atom": 43, "magnetic_order": "none"}, "notes_on_the_results": {"notes": ["The undoped crystal's own electrons and holes change the coefficient by 10 μV/K or more up to 10¹⁸ per cm³ at 900 K, and the second set's often at heavier doping and lower temperature too. Those values hang on the gap, and on giving electrons and holes the same relaxation time. r²SCAN usually makes a gap too narrow. HSE06 gives these bands a gap of 1.59 eV.", "The bands have a gap of 0.97 eV, against a gap of 0.97 eV without spin–orbit coupling.", "Within 0.3 eV of their top, the valence bands have maxima at X (3 valleys, shared by 2 bands), at Γ (one valley, shared by 2 bands, 0.17 eV lower), at Γ (one valley, 0.20 eV lower) and at L (4 valleys, 0.21 eV lower). Valleys with a barrier of under 15 meV between them count as one.", "The undoped values hang on the gap, and the coefficient above all on the assumption that electrons and holes have the same relaxation time. At 600 K they hold only for a perfect crystal, since a real one's defects can outnumber so few carriers. At 600 K the coefficient can be tens of μV/K off, since the sums count no state over 18 kT from the Fermi level. At 300 K the gap is too wide for the sums to give them.", "The highest power factor is sought among the dopings of 10¹⁷ to 10²¹ per cm³ that give the coefficient the carriers' own sign, and leave the Fermi level within 0.5 eV of the gap. At 600 and 900 K it is still rising at one of those limits.", "The remaining notes are on the crystal's structure and ground state.", "The crystal lies 43 meV per atom above another structure of this formula, one from the Materials Project in space group Pnma.", "At its size, the gap in r²SCAN is typically 20 to 40% too narrow, by our tests, and can be under half the real one."]}, "run_times": {"this_property": ["r²SCAN+SOC single point with band energies, 4 runs (14 atoms, 5×5×5 k-mesh): from 3 s (bands at 6 k-points) to 23 s (bands at 51 k-points) on 16 vCPUs, summing to 59 s.", "BoltzTraP2, band interpolation and Boltzmann transport (14 atoms, 8 bands, 104 irreducible k-points): 6 s on 4 vCPUs (AMD EPYC).", "BoltzTraP2, band interpolation and search for valleys (14 atoms, 8 bands, 104 irreducible k-points): 7 s on 4 vCPUs (AMD EPYC).", "Together these used 17 vCPU-minutes."]}}